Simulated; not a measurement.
{"layers_of": "C", "formula": "C", "series": "Only the coverage changes.", "face": "tetragonal MoSi₂(110)", "about": "Part of a network of reactions for the thermal atomic layer deposition of MoSi2 on itself. The slab was cut from the crystal at rev-vdW-DF2's lattice (a = 3.215, c = 7.867 Å), and is 6.8 Å thick, with its lowest 50% of atoms held and Mo and Si outermost. In rev-vdW-DF2 its surface energy is 8% above that of the lowest face that was tried, (112), at chemical potentials midway between those of the film's equilibria with its two neighbouring solids. In rev-vdW-DF2's tests of this slab with Cl, CO and an adatom, a finer k-mesh than the energies' moved an energy of adsorption by up to 0.005 eV (0.2%), a wider cell (where the site was the same) by 0.007 eV (0.3%), and more held layers by 0.04 eV (2.1%), where the percentages are of those energies' mean size. The film is taken to be this form of the crystal, though it may grow in another, or be amorphous.", "method": "Plane-wave PAW DFT in our DFT code. rev-vdW-DF2 made the structures and vibrations, from starts that learned potentials proposed, and r²SCAN+rVV10, optB88-vdW and RPBE are single points on those structures. optB88-vdW is close kin to rev-vdW-DF2, so their agreement shows little. RPBE has no dispersion, so it binds large fragments too weakly, to the slab and to each other. A star marks what is adsorbed. Energies are electronic, with no zero-point energy unless they say so. PET-MAD ran with D3 dispersion. The slab is Mo28Si56, with its lowest 42 atoms held, in a cell of 1.25 nm² by 22.5 Å, with a dipole correction. Its k-mesh is 2×2 shifted for structures and 3×3 for energies, which are extrapolated from a Gaussian smearing of 0.2 eV. Each energy had a search for lower electronic states. rev-vdW-DF2's also tested for a magnet, and the other methods have spin only where it found one. Each layer is the lowest that was found with every copy whole and touching the slab, and with no atom of the slab over about 1.8 Å from its site. It has to repeat with the cell, so an order that doesn't fit is missed. Copies may not come within bonding distance, of about 1.25 single bonds, except by metal, Si or B atoms, or as bare P. Nothing here tests a layer against breaking up, or against a compound of the film.", "known_errors": ["Against 9 binding energies of H, O and small molecules on Ru, Rh and Ir, derived from measurements, the mean absolute error was 0.33 eV (29% of the mean size) in rev-vdW-DF2, 0.49 (43%) in r²SCAN+rVV10, 0.33 (29%) in optB88-vdW and 0.29 (25%) in RPBE. In rev-vdW-DF2, all of them were too strong. RPBE's error is mostly that of NH₃ and two alkanes, which it binds too weakly or not at all. In rev-vdW-DF2, 7 differences between them of over 0.2 eV (0.61 on average) were 25% off, and 100% had the right sign. So rev-vdW-DF2 missed our pass mark (0.2 eV and 25%, with differences under 50% off and 85% right in sign). Trends between faces are barely tested. No measured case had a halogen, a precursor or a large ligand, or was on Mo or a compound.", "Against the 7 densest layers seen in vacuum on Ru and Rh, the mean absolute error was 0.10 of a layer (17% of the mean size) in rev-vdW-DF2, 0.14 (23%) in r²SCAN+rVV10, 0.10 (17%) in optB88-vdW and 0.08 (14%) in RPBE. Ours end where one more molecule binds by under 30 kT, partly at assumed temperatures, and Cl's and Br's were 56% and 31% too dense in rev-vdW-DF2, though slow sticking may limit the measured ones. Against 2 measured falls of binding with coverage on Ru, the mean absolute error was 0.18 eV (41% of the mean size) in rev-vdW-DF2, 0.15 (34%) in r²SCAN+rVV10, 0.18 (40%) in optB88-vdW and 0.07 (16%) in RPBE. So rev-vdW-DF2 met our pass mark (20% in the layers, and 0.2 eV and 50% in the falls). No measured case was of a large ligand, or on Mo or a compound.", "For 42 random fragments and faces, a search twice as long from another seed differed by 0.010 eV a copy on average over 216 counts (4% of their mean change with coverage), and 0.24 at worst, where no atom of the slab had moved by over 0.8 Å. Where one had, it was 0.037 eV a copy on average over 69 counts (11% of their mean change with coverage), and 0.23 at worst.", "In 54 random cases with no spin in the narrower cells, VASP's r²SCAN+rVV10 gave the changes in a copy's mean energy with coverage within 0.011 eV of this program's on average (2.4% of their mean size), and 0.05 eV at worst."], "search": "At each count the learned potential PET-MAD began 64 to 112 relaxations, of ordered and random arrangements and of changes to the lowest. Another learned potential also ranked the lowest, with short anneals. DFT relaxed up to 4 of each count, and a lower one may exist.", "reaction": "CH4(g) → C* + 2 H2(g)", "how_to_read": "A further copy's energy is the mean for those added since the row before. Structures have z from the clean slab's highest atom. Only the last listed copy vibrates, with everything else still, and it needn't be a typical one.", "clean_face_in_rev-vdW-DF2": {"sides_Å": [[12.02, 0.0], [-6.0, 10.42]], "repeats_of_its_smallest_cell": 7, "work_function_eV": 4.45, "highest_atoms_Å": "Si -1.30 7.20 -2.26; Si -4.73 10.17 -2.26; Si 2.13 4.22 -2.26; Si 2.99 8.68 -2.26; Si 5.56 1.24 -2.26; Si 6.42 5.71 -2.26; Si 9.86 2.73 -2.26; Si 0.45 9.17 -2.26; Si 3.02 1.73 -2.26; Si 3.88 6.20 -2.26; Si 10.75 0.25 -2.26; Si 7.31 3.22 -2.26; Si -3.84 7.69 -2.26; Si -0.41 4.71 -2.26; Mo -2.14 9.67 -2.31; Mo 0.43 2.23 -2.31; Mo 1.29 6.70 -2.31; Mo 8.16 0.74 -2.31; Mo 4.72 3.72 -2.31; Mo 5.58 8.19 -2.31; Mo -3.00 5.21 -2.31; Si -0.90 9.43 0.00; Si 1.68 1.99 0.00; Si 2.54 6.45 0.00; Si 9.40 0.50 0.00; Si 5.97 3.48 0.00; Si 6.83 7.94 0.00; Si -1.76 4.97 0.00; Si 0.04 6.94 0.00; Si -3.39 9.92 0.00; Si 3.48 3.96 0.00; Si 4.34 8.43 0.00; Si 6.91 0.99 0.00; Si 7.77 5.45 0.00; Si -0.82 2.48 0.00; Mo -2.57 7.44 -0.11; Mo 0.00 0.00 -0.11; Mo 0.86 4.46 -0.11; Mo 1.72 8.93 -0.11; Mo 4.29 1.49 -0.11; Mo 5.15 5.95 -0.11; Mo 8.59 2.98 -0.11"}, "layers": [{"copies": 1, "per_nm²": 0.8, "each_further_copy_eV": {"rev-vdW-DF2": 1.41, "r²SCAN+rVV10": 1.46, "optB88-vdW": 1.38, "RPBE": 1.77, "range": "0.39 eV, 26% of their mean size (0.08 eV without RPBE)", "signs": "agree"}, "in_rev-vdW-DF2": {"copies_by_their_bonds": {"C to 2 Mo and 2 Si": 1}, "bonds_to_the_slab_Å": {"C–Mo": "2.35 to 2.36", "C–Si": "1.78"}, "mean_bader_charge_e": -2.11, "work_function_eV": 4.65, "largest_move_of_a_slab_atom_Å": 0.29, "the_last_copy's_wavenumbers_cm-1": "241 486 878", "structure_Å": "C 3.01 5.21 0.83"}}, {"copies": 3, "per_nm²": 2.4, "each_further_copy_eV": {"rev-vdW-DF2": 1.53, "r²SCAN+rVV10": 1.62, "optB88-vdW": 1.5, "RPBE": 1.91, "range": "0.41 eV, 25% of their mean size (0.12 eV without RPBE)", "signs": "agree"}, "mean_of_all_copies_eV": {"rev-vdW-DF2": 1.49, "r²SCAN+rVV10": 1.57, "optB88-vdW": 1.46, "RPBE": 1.86}, "in_rev-vdW-DF2": {"copies_by_their_bonds": {"C to 2 Mo and 2 Si": 3}, "bonds_to_the_slab_Å": {"C–Mo": "2.29 to 2.40", "C–Si": "1.78 to 1.79"}, "to_the_nearest_other_copy_Å": "4.65 to 5.99", "mean_bader_charge_e": -2.09, "work_function_eV": 4.97, "largest_move_of_a_slab_atom_Å": 0.34, "the_last_copy's_wavenumbers_cm-1": "289 478 869", "structure_Å": "C -4.34 8.90 0.82; C 0.05 10.43 0.80; C 2.98 5.19 0.79"}}, {"copies": 5, "per_nm²": 4.0, "each_further_copy_eV": {"rev-vdW-DF2": 2.26, "r²SCAN+rVV10": 2.37, "optB88-vdW": 2.23, "RPBE": 2.63, "range": "0.40 eV, 17% of their mean size (0.14 eV without RPBE)", "signs": "agree"}, "mean_of_all_copies_eV": {"rev-vdW-DF2": 1.8, "r²SCAN+rVV10": 1.89, "optB88-vdW": 1.77, "RPBE": 2.17}, "in_rev-vdW-DF2": {"copies_by_their_bonds": {"C to 2 Mo and 2 Si": 5}, "bonds_to_the_slab_Å": {"C–Mo": "2.29 to 2.66", "C–Si": "1.77 to 1.79"}, "to_the_nearest_other_copy_Å": "3.78 to 4.46", "mean_bader_charge_e": -2.05, "work_function_eV": 5.28, "largest_move_of_a_slab_atom_Å": 0.33, "the_last_copy's_wavenumbers_cm-1": "248 501 886", "structure_Å": "C -4.29 8.87 0.84; C 0.02 10.48 0.83; C 2.99 5.14 0.82; C 3.71 9.64 0.93; C -1.26 3.79 0.83"}}, {"copies": 6, "per_nm²": 4.8, "each_further_copy_eV": {"rev-vdW-DF2": 2.96, "r²SCAN+rVV10": 3.11, "optB88-vdW": 2.92, "RPBE": 3.31, "range": "0.39 eV, 13% of their mean size (0.19 eV without RPBE)", "signs": "agree"}, "mean_of_all_copies_eV": {"rev-vdW-DF2": 1.99, "r²SCAN+rVV10": 2.09, "optB88-vdW": 1.96, "RPBE": 2.36}, "in_rev-vdW-DF2": {"copies_by_their_bonds": {"C to 2 Mo and 2 Si": 6}, "bonds_to_the_slab_Å": {"C–Mo": "2.31 to 2.57", "C–Si": "1.77 to 1.78"}, "to_the_nearest_other_copy_Å": "3.87 to 4.05", "mean_bader_charge_e": -2.03, "work_function_eV": 5.44, "largest_move_of_a_slab_atom_Å": 0.33, "the_last_copy's_wavenumbers_cm-1": "251 522 866", "structure_Å": "C 6.86 4.47 0.94; C -4.26 8.90 0.86; C -1.25 3.80 0.86; C 3.78 9.66 0.92; C 2.98 5.13 0.86; C -0.01 10.45 0.86"}}, {"copies": 7, "per_nm²": 5.6, "mean_of_all_copies_eV": {"rev-vdW-DF2": 2.21, "r²SCAN+rVV10": 2.35, "optB88-vdW": 2.16, "RPBE": 2.58}, "in_rev-vdW-DF2": {"copies_by_their_bonds": {"C to 2 Mo and 2 Si": 5, "C to 1 Mo and 2 Si": 2}, "bonds_to_the_slab_Å": {"C–Mo": "1.99 to 2.55", "C–Si": "1.76 to 1.84"}, "to_the_nearest_other_copy_Å": "2.91 to 3.93", "mean_bader_charge_e": -1.99, "work_function_eV": 5.43, "largest_move_of_a_slab_atom_Å": 1.24, "the_last_copy_is_bonded": "C to 2 Mo and 2 Si", "the_last_copy's_wavenumbers_cm-1": "217 537 844", "structure_Å": "C -4.33 8.94 0.86; C 0.05 10.45 0.89; C 3.10 5.17 0.82; C -1.79 3.74 0.89; C 0.19 5.83 1.25; C 3.84 9.70 0.89; C 6.82 4.54 0.89"}}, {"copies": 10, "per_nm²": 8.0, "mean_of_all_copies_eV": {"rev-vdW-DF2": 2.49, "r²SCAN+rVV10": 2.69, "optB88-vdW": 2.41, "RPBE": 2.86}, "in_rev-vdW-DF2": {"copies_by_their_bonds": {"C to 1 Mo and 2 Si": 6, "C to 2 Mo and 2 Si": 3, "C to 1 Mo and 3 Si": 1}, "bonds_to_the_slab_Å": {"C–Mo": "1.93 to 2.48", "C–Si": "1.78 to 1.95"}, "to_the_nearest_other_copy_Å": "2.87 to 3.56", "copies_under_a_slab_atom": 2, "mean_bader_charge_e": -1.97, "work_function_eV": 5.13, "largest_move_of_a_slab_atom_Å": 1.62, "the_last_copy_is_bonded": "C to 1 Mo and 2 Si", "the_last_copy's_wavenumbers_cm-1": "345 556 852", "structure_Å": "C 1.54 5.72 1.39; C 7.72 3.82 1.15; C 2.04 0.76 0.81; C 5.15 9.16 1.18; C 7.35 6.74 0.78; C 0.36 8.63 1.39; C 4.75 4.58 1.34; C 5.75 1.61 1.21; C 10.18 1.39 0.63; C -1.44 6.29 1.00"}}, {"copies": 11, "per_nm²": 8.8, "mean_of_all_copies_eV": {"rev-vdW-DF2": 2.26, "r²SCAN+rVV10": 2.47, "optB88-vdW": 2.19, "RPBE": 2.66}, "in_rev-vdW-DF2": {"copies_by_their_bonds": {"C to 2 Mo and 2 Si": 3, "C to 1 Mo and 2 Si": 3, "C to 1 Mo and 3 Si": 2, "C to 3 Mo and 2 Si": 2, "C to 4 Mo and 2 Si": 1}, "bonds_to_the_slab_Å": {"C–Mo": "2.01 to 2.57", "C–Si": "1.77 to 2.06"}, "to_the_nearest_other_copy_Å": "2.60 to 3.92", "copies_under_a_slab_atom": 4, "mean_bader_charge_e": -2.03, "work_function_eV": 5.12, "largest_move_of_a_slab_atom_Å": 1.63, "the_last_copy_is_bonded": "C to 2 Mo and 2 Si", "the_last_copy's_wavenumbers_cm-1": "327 529 871", "structure_Å": "C 3.67 9.61 0.81; C 7.85 3.66 1.76; C 1.34 0.62 1.18; C 5.65 1.14 1.53; C -2.20 6.12 1.30; C 5.19 3.53 0.01; C 6.72 6.30 0.72; C -2.05 9.88 -0.08; C 0.09 8.07 1.27; C -0.30 8.18 -1.30; C 2.93 5.18 0.90"}}, {"copies": 12, "per_nm²": 9.6, "mean_of_all_copies_eV": {"rev-vdW-DF2": 2.45, "r²SCAN+rVV10": 2.67, "optB88-vdW": 2.39, "RPBE": 2.85}, "in_rev-vdW-DF2": {"copies_by_their_bonds": {"C to 1 Mo and 2 Si": 5, "C to 2 Mo and 2 Si": 2, "C to 1 Mo and 3 Si": 2, "C to 3 Mo and 2 Si": 2, "C to 3 Mo and 3 Si": 1}, "bonds_to_the_slab_Å": {"C–Mo": "1.95 to 2.50", "C–Si": "1.76 to 2.11"}, "to_the_nearest_other_copy_Å": "2.75 to 3.30", "copies_under_a_slab_atom": 3, "mean_bader_charge_e": -2.04, "work_function_eV": 5.36, "largest_move_of_a_slab_atom_Å": 1.49, "the_last_copy_is_bonded": "C to 1 Mo and 2 Si", "the_last_copy's_wavenumbers_cm-1": "472 574 704", "structure_Å": "C 2.09 0.83 0.84; C 9.06 1.55 1.21; C -1.76 6.35 1.34; C 1.00 6.67 -0.06; C 4.56 4.48 1.43; C 6.44 3.84 -0.46; C 4.99 9.29 1.24; C 5.85 1.27 1.10; C 7.18 6.59 0.81; C 0.60 8.61 1.87; C -1.70 9.40 -0.02; C -0.33 3.55 1.09"}}], "denser_layers": "With 13 copies DFT's relaxations left no such layer: one of the slab's atoms left its site (4 starts). So the last row is where the search ended, and a real layer may saturate before or after it.", "unevenness": "In rev-vdW-DF2 these counts lie above patches of a thinner and a denser layer: 6 (0.32 eV a cell), 7 (1.18 eV a cell), 10 (2.68 eV a cell). Either the copies gather into islands, or the denser layer rebuilds the face, or the cell or the search missed a lower arrangement.", "lower_structures": ["In rev-vdW-DF2, with 12 in the cell, a start in which one of the slab's atoms left its site ended 2.08 eV a cell lower, so that layer is at best metastable."], "whether_the_methods_agree_on_further_copies": {"margin_eV": 0.05, "on_each_member's_sign": {"agree": 4, "disagree": 0}, "on_each_pair's_order": {"agree": 6, "disagree": 0}}, "doubts": ["Some of these results are doubtful; see the notes after them."], "notes_on_the_results": {"doubts": ["With 7, 10, 11, 12 in the cell, atoms of the slab move by up to 1.6 Å, which the listed structures don't show. So those energies include a lifting of atoms or a rebuilding of the face, which wasn't searched for itself. They can lie several eV a cell above the lowest, so no further copy's energy is listed between such a row and the next."]}, "run_times": ["a search for a fragment's layers with the learned potential PET-MAD (98 atoms): 4,647 s on 16 vCPUs (Intel Xeon).", "anneals by molecular dynamics, and relaxations with a learned potential, and not DFT, 10 runs (85 to 98 atoms): 83 to 168 s each on one shared H100.", "relaxations with a learned potential, and not DFT, 10 runs (85 to 98 atoms): 1 to 3 s each on one shared H100.", "rev-vdW-DF2 relaxation of a slab in our DFT code, 34 runs (84 to 98 atoms): 23 to 531 s each on 16 vCPUs (AMD EPYC, Intel Xeon).", "rev-vdW-DF2 single point on a slab in our DFT code, with a search for lower electronic states, 10 runs (84 to 96 atoms): 35 to 795 s each on 16 vCPUs (AMD EPYC, Intel Xeon).", "r²SCAN+rVV10 single point on a slab in our DFT code, with a search for lower electronic states, 9 runs (84 to 96 atoms): 103 to 440 s each on 16 vCPUs (AMD EPYC, Intel Xeon).", "optB88-vdW single point on a slab in our DFT code, with a search for lower electronic states, 9 runs (84 to 96 atoms): 42 to 197 s each on 16 vCPUs (AMD EPYC, Intel Xeon).", "RPBE single point on a slab in our DFT code, with a search for lower electronic states, 9 runs (84 to 96 atoms): 34 to 128 s each on 16 vCPUs (AMD EPYC, Intel Xeon).", "rev-vdW-DF2 force constants of an adsorbate by finite differences in our DFT code, 8 runs (85 to 96 atoms): 66 to 898 s each on 16 vCPUs (AMD EPYC, Intel Xeon)."]}